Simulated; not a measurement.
{"what": "Decomposition of BH2OH in the gas", "formula": "BH3O", "about": "The first step by which one uncharged molecule falls into two, in the gas, which competes with atomic layer deposition. Routes of several steps, chains of radicals, reactions between molecules and those on surfaces weren't searched, and any of them can be far faster. The molecule is a precursor, a co-reactant or a possible by-product of a cycle that deposits a conductor, and may never have been made. Formulas show which atoms are joined, and no multiple bonds.", "method": {"program": "Our DFT code, in Gaussian basis sets, with all electrons and scalar relativity (X2C), but for the values that are marked as in plane waves.", "search": "The learned potential OrbMol-v2 searched each species' shapes, conformers and spins. It also ranked the breaking of every bond outside a ring, and the usual eliminations, in which an atom or group moves through a ring of up to six to another that then leaves. It sought the saddles of up to six with low products. DFT followed the loss of each ligand from a metal, and what the potential found likeliest of the rest. Retro-ene steps, those that break two bonds of a ring, and most within one alkyl group weren't searched.", "structures": "The lowest few forms of each low spin, and the saddles, were relaxed in PBE0-D3(BJ), which also gave the harmonic vibrations. That used x2c-TZVPPall on C and H, and the energies' basis on other atoms.", "energies": "Single points on those structures, each with a search for lower electronic states, in x2c-TZVPPall (quadruple zeta from K on) with added diffuse functions, and with no counterpoise correction. Open shells are unrestricted, and so is a singlet where that lowers it. Each species has the spin that is lowest in ωB97M-V, which is the main method, and a saddle has the molecule's. ωB97M(2) is a double hybrid, which can fail badly for a partly filled d shell.", "CCSD(T)": "On restricted Hartree–Fock orbitals, in x2c-TZVPPall, plus MP2's change on going to x2c-QZVPPall with added diffuse functions. Hf to Hg instead have cc-pwCVTZ-PP and cc-pwCVQZ-PP, with core potentials. The valence is correlated, with any shells just under it. It isn't extrapolated to a complete basis.", "ωB97M-V in PySCF": "A repeat in a second code, PySCF, on the same structures, in def2-TZVPPD, which has core potentials beyond Kr and otherwise no relativity.", "plane_waves": "Four functionals that are used on metals' surfaces are shown for comparison, and enter no rate. They are PAW single points on the same structures and spins, with 10 Å or more between periodic images, and cutoffs centred on 510 or 570 eV. RPBE has no dispersion, and optB88-vdW is close kin to rev-vdW-DF2, so their agreement shows little.", "thermal_terms": "An ideal gas of rigid rotors with unscaled harmonic vibrations, in one conformer. The entropy of modes under about 100 cm⁻¹ is damped by Grimme's formula. All the methods share these terms, and the spin–orbit shift.", "charges_and_bond_orders": "Intrinsic charges come from our DFT code's own form of intrinsic atomic orbitals, and bond orders are Wiberg–Mayer indices in similar orbitals.", "rates": "A channel with a saddle has transition-state theory's rate, with no tunnelling. One without is a rough ceiling, as no path was calculated: the equilibrium constant, times the rate at which its products would rejoin at every collision of hard spheres 5 Å across. That ceiling and kT/h cap every channel. A barrier to rejoining, a change of spin or the need to line up can make the real rate lower by powers of ten. Each is then slowed to 100 Pa of N2 by Lindemann and Hinshelwood's formula, with strong collisions and harmonic states. They're forward rates alone, and an error of 10 kJ/mol changes one 8-fold at 300 °C. The shared entropies' error can be tenfold too, and isn't in the spread."}, "check_against_measurements": "A check on 9 measured activation energies (of β-hydride elimination from alkyls of B, Al and Ga, and of the decay of SiH4, Si2H6 and GeH4) missed its marks, as only 5 gave a saddle in PBE0. With ωB97M-V added for such saddles, 9 of the same cases give one, and ωB97M-V is off by a mean of 10 kJ/mol (6.3%), and most on Si2H6, whose saddle lies under its products. Its changes between like molecules are 83% off, and too few are clear for a verdict. On 36 measured main-group bond enthalpies (nearly all to H, halogens or alkyls, and none of them to Ga or In), ωB97M-V is off by a mean of 10 kJ/mol (3.1%), and passes the marks that were set beforehand. Those had too few cases like this molecule's fastest channel to check it. Against 5 measured rates of silanes' and aluminium alkyls' eliminations at high pressure, the rates were off by a mean factor of 18.1 in ωB97M-V, 19.8 in PBE0-D3(BJ) and 86.0 in r²SCAN-D4. As free-energy barriers, in ωB97M-V, 8 differences between them of over 0.2 eV (0.68 on average) were 29% off, and 100% had the right sign. So ωB97M-V missed our pass mark (tenfold, with differences under 50% off and 85% right in sign). No transition metal's rate was checked, nor the slowing at low pressure.", "searched": {"starts_of_the_molecule": 24, "channels_ranked_by_the_learned_potential": 6, "saddles_sought": 2, "saddles_that_it_found": 2}, "doubts": ["Some of these results are doubtful; see the notes after them."], "channels": [{"reaction": "BH2OH → BHO + H2", "how": "H moves from O to H through a ring of 4 atoms, and the bond between that H and B breaks", "products_less_the_molecule": {"enthalpy_at_298_K_kJ_per_mol": {"ωB97M-V": 47.5, "PBE0-D3(BJ)": 60.9, "r²SCAN-D4": 47.8, "ωB97M(2)": 41.4, "CCSD(T)": 41.2, "ωB97M-V in PySCF": 47.8}, "agreement": "They agree on its sign, and span 20 kJ/mol, or 42% of ωB97M-V's.", "the_same_in_plane_waves": {"rev-vdW-DF2": 31.6, "r²SCAN+rVV10": 47.0, "optB88-vdW": 27.8, "RPBE": 26.6}, "PBE0-D3(BJ)_entropy_at_298_K_and_1_bar_J_per_mol_K": 103}, "saddle": {"notes": "It's the lowest of 16 tries with the learned potential, refined in PBE0-D3(BJ). It was followed downhill to both sides in PBE0-D3(BJ).", "over_the_molecule": {"enthalpy_at_298_K_kJ_per_mol": {"ωB97M-V": 234.2, "PBE0-D3(BJ)": 225.2, "r²SCAN-D4": 216.0, "ωB97M(2)": 234.4, "CCSD(T)": 236.5, "ωB97M-V in PySCF": 234.5}, "agreement": "They agree on its sign, and span 20 kJ/mol, or 9% of ωB97M-V's.", "the_same_in_plane_waves": {"rev-vdW-DF2": 205.1, "r²SCAN+rVV10": 215.4, "optB88-vdW": 209.9, "RPBE": 202.7}, "PBE0-D3(BJ)_entropy_at_298_K_and_1_bar_J_per_mol_K": 0}, "in_PBE0-D3(BJ)": {"imaginary_wavenumber_cm⁻¹": 1711, "breaking": [{"bond": "O–H", "length_Å": 1.365, "PBE0_order": 0.19}, {"bond": "B–H", "length_Å": 1.425, "PBE0_order": 0.46}], "forming": [{"bond": "H–H", "length_Å": 0.996, "PBE0_order": 0.3}], "atoms_Å": "B 0.000 0.000 0.000; H 0.840 0.795 0.833; H -0.068 0.467 -1.096; O -0.403 -0.969 0.737; H 0.431 -0.014 1.244"}}, "forward_rate_at_300_°C": {"log10_per_s_in_100_Pa_of_N2": {"ωB97M-V": -9.7, "PBE0-D3(BJ)": -9.0, "r²SCAN-D4": -8.2, "ωB97M(2)": -9.7, "CCSD(T)": -9.9}, "in_ωB97M-V": {"at_high_pressure": {"log10_per_s": -8.3, "Arrhenius_energy_kJ_per_mol": 238, "log10_of_the_prefactor_per_s": 13.4}, "log10_of_the_share_of_10_Pa_of_this_reactant_that_this_step_alone_would_split_at_equilibrium": 0.0}}}, {"reaction": "BH2OH → BH2O + H", "how": "a covalent bond breaks", "products_less_the_molecule": {"enthalpy_at_298_K_kJ_per_mol": {"ωB97M-V": 415.7, "PBE0-D3(BJ)": 398.3, "r²SCAN-D4": 387.6, "ωB97M(2)": 420.1, "CCSD(T)": 425.2, "ωB97M-V in PySCF": 416.2}, "agreement": "They agree on its sign, and span 38 kJ/mol, or 9% of ωB97M-V's.", "the_same_in_plane_waves": {"rev-vdW-DF2": 393.9, "r²SCAN+rVV10": 387.5, "optB88-vdW": 389.3, "RPBE": 371.9}, "PBE0-D3(BJ)_entropy_at_298_K_and_1_bar_J_per_mol_K": 113}, "ceiling_on_the_forward_rate_at_300_°C": {"log10_per_s_in_100_Pa_of_N2": {"ωB97M-V": -24.1, "PBE0-D3(BJ)": -22.7, "r²SCAN-D4": -21.8, "ωB97M(2)": -24.5, "CCSD(T)": -24.9}, "in_ωB97M-V": {"at_high_pressure": {"log10_per_s": -21.3, "Arrhenius_energy_kJ_per_mol": 418, "log10_of_the_prefactor_per_s": 16.8}, "log10_of_the_share_of_10_Pa_of_this_reactant_that_this_step_alone_would_split_at_equilibrium": -13.9}}}, {"reaction": "BH2OH → BHOH + H", "how": "a covalent bond breaks", "products_less_the_molecule": {"enthalpy_at_298_K_kJ_per_mol": {"ωB97M-V": 438.4, "PBE0-D3(BJ)": 416.9, "r²SCAN-D4": 413.8, "ωB97M(2)": 436.2, "CCSD(T)": 434.9, "ωB97M-V in PySCF": 438.2}, "agreement": "They agree on its sign, and span 25 kJ/mol, or 6% of ωB97M-V's.", "the_same_in_plane_waves": {"rev-vdW-DF2": 426.7, "r²SCAN+rVV10": 413.3, "optB88-vdW": 425.7, "RPBE": 406.0}, "PBE0-D3(BJ)_entropy_at_298_K_and_1_bar_J_per_mol_K": 116}, "ceiling_on_the_forward_rate_at_300_°C": {"log10_per_s_in_100_Pa_of_N2": {"ωB97M-V": -26.1, "PBE0-D3(BJ)": -24.3, "r²SCAN-D4": -24.0, "ωB97M(2)": -25.9, "CCSD(T)": -25.8}, "in_ωB97M-V": {"at_high_pressure": {"log10_per_s": -23.2, "Arrhenius_energy_kJ_per_mol": 440, "log10_of_the_prefactor_per_s": 16.9}, "log10_of_the_share_of_10_Pa_of_this_reactant_that_this_step_alone_would_split_at_equilibrium": -14.9}}}], "these_channels_together": {"conditions": "10 Pa of the vapour in 100 Pa of N2. In ωB97M-V at 300 °C the fastest is BH2OH → BHO + H2, which has the rate of its saddle. It's for single molecules, with no oligomer counted.", "fastest_of_them_at_300_°C": "the same in every method", "log10_of_the_forward_rate_per_s": {"100 °C": {"ωB97M-V": -21.1, "PBE0-D3(BJ)": -19.9, "r²SCAN-D4": -18.7, "ωB97M(2)": -21.1, "CCSD(T)": -21.4}, "200 °C": {"ωB97M-V": -14.2, "PBE0-D3(BJ)": -13.3, "r²SCAN-D4": -12.3, "ωB97M(2)": -14.2, "CCSD(T)": -14.4}, "300 °C": {"ωB97M-V": -9.7, "PBE0-D3(BJ)": -9.0, "r²SCAN-D4": -8.2, "ωB97M(2)": -9.7, "CCSD(T)": -9.9}, "400 °C": {"ωB97M-V": -6.6, "PBE0-D3(BJ)": -6.0, "r²SCAN-D4": -5.3, "ωB97M(2)": -6.6, "CCSD(T)": -6.7}}, "spread_across_methods_in_powers_of_ten": {"100 °C": 2.7, "200 °C": 2.1, "300 °C": 1.7, "400 °C": 1.4}, "°C_at_which_the_forward_rate_reaches_0.01_per_s": {"ωB97M-V": 640, "PBE0-D3(BJ)": 605, "r²SCAN-D4": 575, "ωB97M(2)": 640, "CCSD(T)": 645}, "°C_at_which_BH2OH → BHO + H2_alone_would_split_1%_of_10_Pa_of_its_reactant_at_equilibrium": {"ωB97M-V": "under 25", "PBE0-D3(BJ)": "under 25", "r²SCAN-D4": "under 25", "ωB97M(2)": "under 25", "CCSD(T)": "under 25"}}, "species": [{"species": "BH2OH", "spin_in_ωB97M-V": "singlet", "in_PBE0-D3(BJ)": {"bond_lengths_Å": {"B–H": [1.2], "B–O": [1.35], "O–H": [0.96]}, "dipole_moment_D": 1.53, "highest_filled_level_eV": -8.88, "orbital_gap_eV": 8.33, "zero_point_energy_kJ_per_mol": 93.1, "entropy_at_298_K_J_per_mol_K": 230, "atoms_Å": "B 0.000 0.000 0.000; H 0.558 0.922 0.530; H -0.469 0.074 -1.097; O -0.123 -1.183 0.635; H 0.269 -1.191 1.510"}}, {"species": "BH2O", "spin_in_ωB97M-V": "doublet", "in_PBE0-D3(BJ)": {"bond_lengths_Å": {"B–H": [1.21], "B–O": [1.28]}, "atoms_Å": "B 0.000 0.000 0.000; H -0.002 -0.405 1.141; H 0.067 -0.778 -0.925; O -0.069 1.259 -0.229"}}, {"species": "H", "spin_in_ωB97M-V": "doublet"}, {"species": "BHOH", "spin_in_ωB97M-V": "doublet", "in_PBE0-D3(BJ)": {"bond_lengths_Å": {"B–H": [1.2], "B–O": [1.33], "O–H": [0.96]}, "atoms_Å": "B 0.000 0.000 0.000; H 0.216 0.752 0.910; O -1.245 -0.364 -0.309; H -1.314 -0.967 -1.051"}}, {"species": "BHO", "spin_in_ωB97M-V": "singlet", "in_PBE0-D3(BJ)": {"bond_lengths_Å": {"B–H": [1.17], "B–O": [1.2]}, "atoms_Å": "B 0.000 0.000 0.000; H 0.096 1.084 0.434; O -0.098 -1.108 -0.444"}}, {"species": "H2", "spin_in_ωB97M-V": "singlet", "in_PBE0-D3(BJ)": {"bond_lengths_Å": {"H–H": [0.74]}, "atoms_Å": "H 0.000 0.000 0.000; H -0.017 0.678 -0.309"}}], "relaxed_again_in_plane_waves": {"method": "From the same search, relaxed in rev-vdW-DF2 with the spin held, and with vibrations by finite differences. Its entropy is harmonic, at 1 bar, with softer modes raised to 50 cm⁻¹.", "species": [{"species": "BH2OH", "in_rev-vdW-DF2": {"spin": "singlet", "entropy_at_298_K_J_per_mol_K": 231, "wavenumbers_cm⁻¹_(imaginary_as_negative)": "775 865 1020 1148 1151 1336 2493 2592 3699"}}]}, "notes_on_the_results": {"doubts": ["CCSD(T) is unsure for BH2O, whose T1 diagnostic is 0.047."]}, "run_times": ["search over shapes, conformers and spins, with the learned potential OrbMol-v2, 5 runs (2 to 5 atoms): 13 to 16 s each on 4 vCPUs (AMD EPYC, Intel Xeon).", "rev-vdW-DF2 relaxations and vibrations in plane waves, in our DFT code (5 atoms): 199 s on 8 vCPUs (AMD EPYC).", "single points in four functionals in plane waves, in our DFT code, 8 runs (1 to 5 atoms): 44 to 94 s each on 8 vCPUs (AMD EPYC).", "PBE0-D3(BJ) relaxations and vibrations, in our DFT code, 6 runs (1 to 5 atoms): 3 to 35 s each on 4 vCPUs (AMD EPYC).", "single points in four functionals, with PBE0's charges and bond orders, in our DFT code, 7 runs (1 to 5 atoms): 4 to 19 s each on 4 vCPUs (AMD EPYC).", "survey of the ways to fall apart, with the learned potential OrbMol-v2 (5 atoms): 18 s on 4 vCPUs (Intel Xeon).", "CCSD(T) in a triple-zeta basis, and MP2 in a quadruple-zeta one, in our DFT code, 7 runs (1 to 5 atoms): 2 to 13 s each on 4 vCPUs (AMD EPYC).", "search for a saddle point, with the learned potential OrbMol-v2, 2 runs (5 atoms): 45 to 55 s each on 4 vCPUs (Intel Xeon).", "PBE0-D3(BJ) saddle search and vibrations, in our DFT code (5 atoms): 37 s on 4 vCPUs (AMD EPYC)."]}